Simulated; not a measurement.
{"formula": "La5FePb3", "space_group": "P6_3/mcm", "property": "Bader charges", "method": {"name": "r²SCAN, with Bader's analysis of the density", "program": "our DFT code", "known_error": "In our tests on over 100 crystals, our DFT code's and VASP's mean charges of an element differed by 0.01 e in the median, and by about 0.3 e at most, in perchlorates, where our DFT code's match a calculation with all the electrons."}, "notes": ["Sites are numbered by element in the order of the structure's list, and are given only where an element's atoms differ by 0.05 e or more.", "A Bader charge is not an oxidation state: in a salt it's usually smaller, and in an alloy it also counts how the atoms share the space.", "Our own script averages the atoms' charges, and gives any maximum of the density on a bond between two like atoms of a non-metal or metalloid to those atoms.", "Electrons between the atoms, as in an electride, count as an atom's unless the density has a maximum there.", "The values leave out spin–orbit coupling.", "The remaining notes are on the crystal's structure and ground state.", "r²SCAN puts the magnetic metals Cr, Fe and Co too low in energy beside many of their compounds, so one that has been made can seem unstable, most of all where that element is among its competing phases.", "r²SCAN can give a metal moments that are too large, or that the real one lacks, and can choose the wrong order."], "structure": {"cell": {"a": 9.7, "c": 7.178}, "sites": [["La", "4d", "1/3", "2/3", 0], ["La", "6g", 0.2483, 0, 0.25], ["Fe", "2b", 0, 0, 0], ["Pb", "6g", 0.6087, 0, 0.25]], "relaxed_in": "r²SCAN", "starting_structure": "a calculated one from the Materials Project"}, "values": {"mean_charges_e": {"La": 1.25, "Fe": -1.03, "Pb": -1.74}, "charges_of_unlike_sites_e": {"La1": 1.22, "La2": 1.27}, "mean_basin_volumes_Å3": {"La": 26.7, "Fe": 25.9, "Pb": 44.3}}, "ground_state": {"method": "r²SCAN", "program": "our DFT code", "energy_above_hull_meV_per_atom": 142, "magnetic_order": "ferromagnetic"}, "run_times": {"this_property": ["Our DFT code, r²SCAN single point with Bader charges (18 atoms, 175 k-points, spin-polarised): 55 s on 16 vCPUs (AMD EPYC)."]}}